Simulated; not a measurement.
{"formula": "Ca2BiF", "space_group": "P2_1/c", "property": "Seebeck coefficient against doping and temperature", "of": {"carriers": "holes"}, "method": {"name": "Boltzmann equation at a constant relaxation time, on r²SCAN's bands with spin–orbit coupling and without rVV10", "program": "The DFT code and BoltzTraP2 26.3.1", "known_error": "In our only tests with gaps over 1 eV in r²SCAN, on three oxides and TiCoSb, whose gaps reach 2.2 eV, it fell short of all 14 measured coefficients, typically by a third. Our checks add no k-points between the lines that a note describes, so a value can occasionally be off by several times what they show, above all where many bands cross near an edge, as in a supercell."}, "notes": ["Each mass is that of one parabolic band with as many holes and the same conductivity or Seebeck coefficient. Those are of the holes alone, and count the undoped crystal's own among them.", "While one sign of carrier conducts, the coefficient depends on how the relaxation time changes with energy, and not on its length. The second set of values has scattering in proportion to the density of states, which in doped crystals missed measurements by more, nearly always falling short, and sometimes had the wrong sign.", "The highest power factor is sought among the dopings of 10¹⁷ to 10²¹ per cm³ that give the coefficient the carriers' own sign, and leave the Fermi level within 0.5 eV of the gap.", "Doping only moves the Fermi level in the static crystal's bands, which is crude at 10²¹ per cm³. Phonon drag and polarons are left out, and whether the crystal can be so doped or so heated isn't calculated.", "The remaining notes are on the crystal's structure and ground state.", "Without spin–orbit coupling, the gap in r²SCAN+rVV10 of a compound of Pb, Bi or Po can be far wider than the real one, as it is in PbTe and Bi₂Te₃.", "With spin–orbit coupling a gap in r²SCAN+rVV10 is usually too narrow, so it needn't be nearer the real one than the gap without."], "caution": "Some of these results are doubtful; see the notes after them.", "structure": {"cell": {"a": 9.001, "b": 6.67, "c": 7.064, "beta": 101.91}, "sites": [["Ca", "4e", 0.0428, 0.2398, 0.3807], ["Ca", "4e", 0.3574, 0.5064, 0.2185], ["Bi", "4e", 0.2821, 0.5113, 0.688], ["F", "4e", 0.0993, 0.0449, 0.6561]], "relaxed_in": "r²SCAN+rVV10", "starting_structure": "a calculated one from the Alexandria database"}, "values": {"net_doping_per_cm3": [1e+18, 1e+19, 1e+20, 1e+21], "seebeck_coefficient_microvolt_per_K": {"300 K": [433, 243, 85, 30], "600 K": [528, 332, 152, 59], "900 K": [574, 393, 207, 85]}, "seebeck_coefficient_with_scattering_by_density_of_states_microvolt_per_K": {"300 K": [364, 178, 57, 2], "600 K": [468, 273, 101, 0], "900 K": [515, 326, 140, 7]}, "seebeck_coefficient_by_axis_microvolt_per_K": {"best conducting": {"300 K": [433, 243, 84, 28], "600 K": [526, 330, 149, 55], "900 K": [572, 389, 202, 80]}, "second": {"300 K": [435, 245, 87, 31], "600 K": [532, 336, 156, 59], "900 K": [579, 397, 212, 85]}, "third": {"300 K": [372, 176, 9, 88], "600 K": [462, 267, 118, 192], "900 K": [412, 412, 278, 231]}}, "conductivity_over_relaxation_time_1e18_per_ohm_m_s": {"300 K": [0.072, 0.69, 5.5, 31], "600 K": [0.056, 0.55, 4.8, 29], "900 K": [0.048, 0.46, 4.2, 27]}, "conductivity_over_relaxation_time_by_axis_1e18_per_ohm_m_s": {"best conducting": {"300 K": [0.12, 1.1, 9.1, 47], "600 K": [0.093, 0.91, 7.9, 45], "900 K": [0.077, 0.75, 6.8, 42]}, "second": {"300 K": [0.093, 0.89, 7.3, 45], "600 K": [0.074, 0.73, 6.5, 42], "900 K": [0.064, 0.62, 5.7, 39]}, "third": {"300 K": [0.0035, 0.03, 0.091, 0.69], "600 K": [0.0016, 0.015, 0.082, 1.0], "900 K": [0.0013, 0.011, 0.089, 1.4]}}, "undoped_seebeck_coefficient_microvolt_per_K": {"600 K": null, "900 K": null}, "undoped_seebeck_coefficient_with_scattering_by_density_of_states_microvolt_per_K": {"600 K": 376, "900 K": 335}, "undoped_seebeck_coefficient_by_axis_microvolt_per_K": {"best conducting": {"600 K": null, "900 K": null}, "second": {"600 K": 112, "900 K": 149}, "third": {"600 K": -870, "900 K": -774}}, "undoped_conductivity_over_relaxation_time_1e18_per_ohm_m_s": {"600 K": 0.00016, "900 K": 0.0094}, "undoped_conductivity_over_relaxation_time_by_axis_1e18_per_ohm_m_s": {"best conducting": {"600 K": 0.00024, "900 K": 0.014}, "second": {"600 K": 0.00021, "900 K": 0.012}, "third": {"600 K": 1.5e-05, "900 K": 0.0013}}, "undoped_carriers_of_each_sign_per_cm3": {"600 K": 1600000000000000.0, "900 K": 1.2e+17}, "fermi_level_below_the_valence_band_top_eV": {"300 K": [-0.06, 0.0, 0.1, 0.38], "600 K": [-0.19, -0.07, 0.08, 0.37], "900 K": [-0.35, -0.17, 0.03, 0.34]}, "conductivity_mass_in_electron_masses": {"300 K": [0.39, 0.41, 0.51, 0.92], "600 K": [0.5, 0.51, 0.58, 0.96], "900 K": [0.61, 0.61, 0.67, 1.0]}, "seebeck_mass_in_electron_masses": {"300 K": [0.62, 0.64, 0.64, 0.99], "600 K": [0.65, 0.66, 0.67, 1.0], "900 K": [0.71, 0.71, 0.73, 0.99]}, "highest_power_factor_over_relaxation_time_1e10_W_per_m_K2_s": {"300 K": 5.1, "600 K": 11, "900 K": 21}, "doping_at_that_power_factor_per_cm3": {"300 K": 4e+19, "600 K": 9e+19, "900 K": 5e+20}, "seebeck_coefficient_at_that_power_factor_microvolt_per_K": {"300 K": 150, "600 K": 157, "900 K": 111}, "gap_of_these_bands_eV": 1.08}, "ground_state": {"method": "r²SCAN+rVV10", "program": "dft", "energy_above_hull_meV_per_atom": 18, "magnetic_order": "none"}, "notes_on_the_results": {"notes": ["The undoped crystal's own electrons and holes change the coefficient by 10 μV/K or more up to 10¹⁸ per cm³ at 900 K, and the second set's often at heavier doping and lower temperature too. Those values hang on the gap, and on giving electrons and holes the same relaxation time. r²SCAN usually makes a gap too narrow.", "The bands have a gap of 1.08 eV, against a gap of 1.50 eV without spin–orbit coupling.", "Within 0.3 eV of their top, the valence bands have maxima at Γ (one valley) and at the zone-boundary point k = (0.5, 0, 0) (one valley, 0.24 eV lower). Here k is in the reciprocal axes of the conventional cell. Valleys with a barrier of under 15 meV between them count as one. Where two bands cross, the interpolation can make the crossing look like a valley.", "The sums count the calculated bands' states within 1.2 eV of the band edges, with BoltzTraP2's limit on the Fermi function's argument (fd._FD_XMAX) set to 60. For the second set, our script finds the mean squared velocity at each energy in bins of 0.005 meV, on up to eight randomly shifted k-meshes.", "BoltzTraP2 interpolated the bands from 1,846 k-points that symmetry leaves distinct, and misses further points near the edges by about 1 meV. The crystal's lattice planes lie up to 8.8 Å apart, so each k-point near a band edge was put on a line of 16 across the zone, at right angles to those planes. As a check, the sums were repeated with lines of half as many, and with a Fourier series that is smoother from one line to the next, each time with other random shifts. That changes the given tables of Seebeck coefficients and conductivities by 5% or less, with a coefficient's size taken as at least 86 μV/K and at most 500. Any that it changes by over 5%, or doesn't give, is null, as is an axis's coefficient wherever its conductivity is. So is any mass or power factor that rests on one, or itself changes by over 10%, or whose best doping isn't settled.", "The undoped values hang on the gap, and the coefficient above all on the assumption that electrons and holes have the same relaxation time. At 600 K they hold only for a perfect crystal, since a real one's defects can outnumber so few carriers. At 300 K so few carriers cross the gap that they aren't given.", "The values without an axis are for grains of all orientations side by side. In so low a symmetry the axes are the conductivity's principal ones, which are found anew at each doping and temperature. It can conduct under 5% as well along the third as it does at best, so the coefficient there is of little use, and a few carriers of the other sign can set it."]}, "run_times": {"this_property": ["r²SCAN single point (16 atoms, 24 k-points): 14 s on 4 vCPUs (AMD EPYC).", "r²SCAN single point (16 atoms, 90 k-points): 11 s on 16 vCPUs (AMD EPYC).", "r²SCAN single point with band energies (16 atoms, 24 k-points, bands at 74 k-points): 17 s on 16 vCPUs (AMD EPYC).", "r²SCAN single point with band energies, 2 runs (16 atoms, 24 k-points): 17 s (bands at 10 k-points) and 24 s (bands at 22 k-points) on 4 vCPUs (AMD EPYC).", "r²SCAN+SOC single point with band energies, 4 runs (16 atoms, 24 k-points): from 8 s (bands at 5 k-points) to 3.4 min (bands at 117 k-points) on 16 vCPUs, summing to 5.1 min.", "r²SCAN+SOC single point with band energies, 8 runs (16 atoms, 24 k-points, bands at 200 k-points): 1.8 to 6.0 min each on 16 vCPUs (Intel Xeon), summing to 32 min.", "BoltzTraP2, band interpolation and Boltzmann transport, 3 runs (16 atoms, 12 bands): from 39 s to 73 s (both of those: 1,846 irreducible k-points) on 4 vCPUs (AMD EPYC), summing to 2.6 min.", "BoltzTraP2, band interpolation and search for valleys (16 atoms, 12 bands, 252 irreducible k-points): 10 s on 4 vCPUs (Intel Xeon).", "Together these used 10 vCPU-hours."]}}